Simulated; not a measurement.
{"formula": "TlMnRuO6", "space_group": "P312", "property": "altermagnetism and spin splitting", "method": {"name": "r²SCAN", "program": "dft", "known_error": "Its classing of a given order agreed with a second analysis for all 137 antiferromagnets in our tests, so it is as sure as the calculated order and structure."}, "notes": ["The values leave out spin–orbit coupling.", "The remaining notes are on the crystal's structure and ground state.", "The magnetic orders were compared without spin–orbit coupling, which is strong on Ru, and can change which is lowest.", "r²SCAN can choose the wrong magnetic order, or give one to a crystal that really has none."], "caution": "The crystal's structure or ground state is in some doubt; see the notes after the results.", "structure": {"cell": {"a": 5.04, "c": 4.729}, "sites": [["Tl", "1a", 0, 0, 0], ["Mn", "1d", "1/3", "2/3", 0.5], ["Ru", "1f", "2/3", "1/3", 0.5], ["O", "6l", 0.0074, 0.3721, 0.2786]], "relaxed_in": "r²SCAN", "starting_structure": "a calculated one from the Alexandria database"}, "values": {"is_altermagnet": false, "largest_spin_moment_within_a_sphere_μB": 2.45}, "ground_state": {"method": "r²SCAN", "program": "dft", "energy_above_hull_meV_per_atom": 0, "magnetic_order": "antiferromagnetic"}, "notes_on_the_results": {"notes": ["In the calculated order, spins are opposed in 1/3 of the Mn–Ru pairs at 2.91 Å. The real crystal's pattern can be another.", "It isn't an altermagnet, since a translation takes one spin's atoms to the other's, which makes the two spins' bands the same at every k-point. None of the orders that were searched is one.", "The remaining notes are on the crystal's structure and ground state.", "In its magnetic order, a distortion shifts atoms by up to 0.01 Å, which is averaged out in the structure that is given.", "Without a U, the gap in r²SCAN of a compound with moments on an open d shell can be several times too narrow."]}}